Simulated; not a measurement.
{"formula": "Sr2YSbO6", "space_group": "P2_1/c", "property": "point defect", "of": {"defect": "Y vacancy"}, "method": {"name": "r²SCAN supercell at one k-point, searched from several starting structures in PBEsol, corrected for its size, and set against HSE06's band edges", "program": "VASP 6.6.1, with our DFT code for the band edges and the permittivity, and pydefect 0.10.1 for the correction", "known_error": "This sort of defect wasn't checked systematically, but donors' levels deeper than 0.1 eV were 0.4 eV from measured ones on average, and anion vacancies' 0.6 eV, and localised holes were up to 0.8 eV too deep; formation energies were 0.5 eV off for Schottky and Frenkel pairs, nearly all in halides, and a like calculation of neutral oxygen vacancies was 0.8 eV off."}, "notes": ["Charges from +3 to −3 were calculated, in a supercell of 80 atoms whose images lie 11.6 Å apart. There, at one mean-value k-point, away from Γ, VASP relaxed 60 defect structures with PBEsol, and then, with r²SCAN, the best at each charge that the defect held. A relaxation stops, often at its first step in the second functional, once it is predicted to gain under 4 meV more in the first or 8 meV in the second, and that gain is counted. One that runs out of steps may have up to 50 meV left. The size correction (after Kumagai and Oba) uses a static permittivity of 15.4 to 17.5 by axis.", "At a charge of −1 or above, the vacancy's holes can bond the anions around it in many ways. So further starting structures brought those anions together, or moved one towards the empty site. The most promising new structures, if any, were also relaxed in r²SCAN, and count where it finds them clearly lower. A still lower one isn't ruled out.", "The remaining notes are on the crystal's structure and ground state.", "The gap in r²SCAN is typically 20 to 30% too narrow, by our tests."], "caution": "Some of these results are doubtful; see the notes after them.", "structure": {"cell": {"a": 5.814, "b": 5.865, "c": 10.07, "beta": 125.03}, "sites": [["Sr", "4e", 0.2583, 0.0328, 0.7505], ["Y", "2a", 0, 0, 0], ["Sb", "2d", 0.5, 0, 0.5], ["O", "4e", 0.1893, 0.0201, 0.2651], ["O", "4e", 0.2683, 0.7008, 0.039], ["O", "4e", 0.3438, 0.228, 0.0414]], "relaxed_in": "r²SCAN", "starting_structure": "a calculated one from the Materials Project"}, "values": {"host_band_gap_eV": 5.77, "stable_charges": null, "transition_levels": [{"charges": "+3/+1", "above_valence_band_eV": 1.06, "below_conduction_band_eV": 4.71}, {"charges": "+1/0", "above_valence_band_eV": 1.32, "below_conduction_band_eV": 4.45}, {"charges": "0/-1", "above_valence_band_eV": null, "below_conduction_band_eV": null}, {"charges": "-1/-2", "above_valence_band_eV": null, "below_conduction_band_eV": null}, {"charges": "-2/-3", "above_valence_band_eV": 1.8, "below_conduction_band_eV": 3.97, "kind": "hole localised at the defect"}], "formation_energy_with_fermi_level_at_valence_band_top_eV": {"+3": 1.64, "+2": 2.76, "+1": 3.75, "0": 5.07, "-1": null, "-2": 7.76, "-3": 9.56}, "formation_energy_with_fermi_level_in_mid_gap_eV": 0.9, "growth_for_these_energies": {"favours_the_defect": "most", "chemical_potentials_from_elements_at_0_K_eV": {"Y": -8.76}, "in_equilibrium_with": ["O₂ gas at 1000 K and 1 bar", "solid Sr₆Sb₂O₁₁ (structure by analogy)", "solid Sr₂Sb₂O₇ from the Materials Project"]}, "opposite_growth": {"chemical_potentials_from_elements_at_0_K_eV": {"Y": -5.02}, "in_equilibrium_with": ["elemental Sb", "solid SrO from the Materials Project", "solid SrY₂O₄ from the Materials Project"], "adds_to_formation_energy_eV": 3.73}, "unpaired_electrons": {"+3": 0, "+1": 0, "0": 1, "-1": 0, "-2": 1, "-3": 0}, "capture_of_a_carrier": {"charge_before": -2, "captures": "electron", "zero_phonon_line_eV": 3.97, "relaxation_energy_eV": 1.35, "mean_phonon_energy_meV": 49, "huang_rhys_factor": 27.4, "classical_barrier_to_nonradiative_capture_eV": 1.27, "emission_peak_if_radiative_eV": 2.62, "emission_width_at_300_K_eV": 0.71}}, "ground_state": {"method": "r²SCAN", "program": "our DFT code", "energy_above_hull_meV_per_atom": 0, "magnetic_order": "none"}, "notes_on_the_results": {"notes": ["Aligned by the mean electrostatic potential, HSE06's valence-band top lies 0.80 eV below r²SCAN's, and its conduction-band bottom 0.23 eV above r²SCAN's, whose gap is 4.74 eV with the supercell's settings. These values leave out spin–orbit coupling, which hardly changes the ground state's gap. Unless it is said below, a deep level stays put while those edges move, so its depth changes by that edge's shift.", "The level (+3/+1) takes more than one electron at once, but there the charge +2 lies 0.07 eV higher, so near that a negative U isn't shown. The charges' crossing (0/−3) lies 1.50 eV above the valence-band top. At the level (−2/−3) the hole is localised on a single O (one with 1 Sb and 4 Sr neighbours). Its energy is taken from the orbital that it empties, in the distorted cell with that orbital filled, since r²SCAN would spread it out, and moves with the valence-band top from r²SCAN to HSE06.", "At a charge of −3, its 6 nearest O (at first 2.23 Å away) move about 0.1 Å outwards. At a charge of 0, with one unpaired electron and 79% of the atoms' spin on two O, one O atom nearby moves 1.7 Å, and then has 1 O at 1.37 Å. At a charge of +1, one O atom nearby moves 2.0 Å, and then has 2 O at 1.48 to 1.51 Å. At a charge of +3, one O atom nearby moves 2.2 Å, into the empty site, and then has 2 O at 1.43 to 1.48 Å, while one other O atom moves 1.7 Å, and 4 atoms have between them formed 3 O–O bonds of 1.43 to 1.48 Å. At a charge of −2 the defect has the localised hole. 70% of its orbital is on one O, with 21% on another O nearby. The first O's bond to Sb, of 1.93 Å, lengthens by 0.06 Å, and its 4 bonds to Sr, of 2.40 to 3.08 Å, change by between −0.01 and +0.45 Å. The O moves 0.35 Å relative to those neighbours.", "At a charge of −2 the defect can capture an electron from the conduction-band bottom, which frees 3.97 eV. The atoms then move, by 4.8 amu^½ Å in mass-weighted distance, and give 1.35 eV to phonons, so the emission peaks at 2.62 eV. Of that relaxation, 0.38 eV is the correction for the cell's size, mostly for the ions' polarisation beyond it. The motion and its forces are only those within the cell. By the forces that set off that motion, the phonons' mean energy is 49 meV, and so the Huang–Rhys factor is 27. That makes the band 0.61 eV wide at half its height in the cold, and 0.71 eV at 300 K. The two states' parabolas cross 1.3 eV up, which is the classical barrier to capture without light. Any error in HSE06's gap passes into these energies. Stiff modes rule the phonons' mean energy, so the Huang–Rhys factor is a lower bound. The electron is taken from its band's edge, though by this method it first traps itself in this crystal, by 0.75 eV, which would lower the zero-phonon line by as much. In our tests in GaN, this method's emission peaks were 0.15 to 0.9 eV too low.", "The closed shell at a charge of −1 came out unstable beside a stable open one, from whose structure it wasn't started. So a lower form or spin of it may have been missed, and its energy and levels aren't settled. By this method a hole also traps itself in the perfect crystal, by 0.66 eV, so no more than the rest of its depth binds it to the defect.", "These numbers aren't settled, and are only for information. The charges that came out stable are +3, +1, 0, −2 and −3. With the Fermi level at the valence-band top, the formation energy came out at 7.02 eV at a charge of −1. Counted from the valence-band top, the runs put the level (0/−2) at 1.34 eV.", "O₂ is taken as no richer than at 1000 K and 1 bar, and all else is at 0 K. With the Fermi level less than 2.59 eV below the conduction-band bottom its energy is below zero, so it would form until it had pushed the Fermi level back.", "Its structure at a charge of −1 isn't described here, and may differ by bonds that are broken or made. Only the nearest neighbours are listed, so longer bonds may be left out. HSE06 often makes so wide a gap too narrow, by a few tenths of an eV or, in the widest, by over 2 eV, so levels may lie further from one edge or both than is given, and one just inside the true gap may be missed. The edges' error also passes into the formation energies of charged states, and of those with a shallow or localised carrier.", "The remaining notes are on the crystal's structure and ground state.", "Learned potentials relaxed some other structures of this formula and put them higher, and DFT didn't calculate them, so one may still be lower."]}, "run_times": {"this_property": ["Our DFT code, r²SCAN single point (20 atoms, 36 k-points): 12 s on 4 vCPUs (AMD EPYC).", "Our DFT code, HSE06 single point with band energies (20 atoms, 24 k-points, bands at 4 k-points): 97 s on 16 vCPUs (AMD EPYC).", "Our DFT code, r²SCAN single point with band energies (20 atoms, 64 k-points, bands at 4 k-points): 16 s on 4 vCPUs (AMD EPYC).", "Our DFT code, r²SCAN DFPT Γ-point phonons, permittivity and Born charges with their ground state (20 atoms, 36 k-points, further k-points of its own for the field's response): 40 s on 16 vCPUs (AMD EPYC).", "pydefect, finite-size charge corrections, 75 runs: 2 to 4 s each on 4 vCPUs, summing to 2.8 min.", "Its runs, timed or not, include those on the perfect crystal, and any on an element, but not those behind its hull of competing phases."]}}